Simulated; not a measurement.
{"material": "amorphous La₆₈Si₂₃Hf₉ oxide", "family": "amorphous high-κ oxides", "design": {"base": "La", "second": "Si", "second_percent": 23, "third": "Hf", "third_percent": 9, "fourth": null, "fourth_percent": 0, "nitrogen": 0}, "nominal_atomic_percent": {"Hf": 3.38, "La": 25.56, "O": 62.41, "Si": 8.65}, "method": "One cell of this glass, which learned potentials quenched from the melt and DFT then relaxed. One cell's values scatter about the glass's. Springs kept the hot anions from pairing. So fast a quench leaves more disorder than a real glass has, and the composition may really crystallise or unmix. VASP then calculated the cells in r²SCAN+rVV10 at one k-point, without spin. A cell counts as relaxed if no force is over 0.15 eV/Å. A learned potential proposes how the ions follow a strain or a field, and directions in which it slides are pinned. That can leave one cell's modulus a fifth too high. The moduli are Voigt's averages, an upper bound. Neighbours are counted within 1.32 times the cation's usual distance to its three nearest anions, and their means are over the cations. The mean bond length averages each kind of bond's median. The formation energy is from the elements' crystals and molecules, whose runs had their own cutoff and k-meshes, with no correction. The electrons' responses are plain r²SCAN's. The spectrum is of independent electrons on a finer mesh, with the empty bands raised by HSE06's shift. Tauc's line is fitted where α is 30,000 to 200,000 per cm, and no gap is given where it ends well below the cells' lowest transitions. The index is at 633 nm, from ε∞ in a finite field, with that spectrum's dispersion.", "check_against_measurements": {"summary": "Against measurements on dense films and bulk glasses of oxides and oxynitrides, this method's mean error, and its root-mean-square error in a change, were: density 1% low and 5% (45 cases); Young's modulus 18% low and 21% (29 cases); index 1% high and 3% (34 cases); dielectric constant κ 3% low and 37% (76 cases); Tauc gap 13% low and 23% (31 cases, and 1 with no value). Over amorphous materials of all sorts, they were 1% high and 2% for 50 bond lengths, and 1% high and 13% for 53 coordination numbers. No formation energy or thermal conductivity was compared.", "properties": {"density": {"bar": "met", "least_change_taken_as_resolved": "12%"}, "Young's modulus": {"bar": "missed, with an error in a change of 21% (23% among films), against a bar of 11% and 64% for predicting no change", "least_change_taken_as_resolved": "26%"}, "refractive index": {"bar": "missed, with an error in a change of 4.1% among films, against a bar of 3.5% and 19% for predicting no change", "least_change_taken_as_resolved": "7%"}, "dielectric constant κ": {"bar": "missed, with an error in a change of 37% (45% among films), against a bar of 15% and 90% for predicting no change", "least_change_taken_as_resolved": "57%"}, "Tauc gap": {"bar": "missed, with an error in a change of 23%, against a bar of 9% and 39% for predicting no change", "least_change_taken_as_resolved": "26%"}, "mean bond length": {"bar": "missed, with an error in a change of 2.7% among films, against a bar of 2% and 22% for predicting no change", "least_change_taken_as_resolved": "4%"}, "mean coordination number": {"bar": "missed, with an error in a change of 13% (15% among films), against a bar of 10% and 69% for predicting no change", "least_change_taken_as_resolved": "17%"}}}, "known_limit": "In the comparison with measurements, five of nine films with much La or Zr had a calculated κ of 1.6 to 1.8 times the measured one, though two of LaLuO₃ had a third too little. So a rise in κ that comes from adding either may not be real.", "atoms_in_the_cell": {"Hf": 3, "La": 26, "O": 63, "Si": 9}, "density_g_per_cm3": 5.866, "youngs_modulus_gpa": 82.233, "mean_coordination": 6.237, "mean_bond_length_angstrom": 2.326, "formation_energy_ev_per_atom": -3.625, "static_dielectric_constant": 19.91, "refractive_index": 1.956, "tauc_gap_ev": 5.737, "bulk_modulus_gpa": 84.383, "shear_modulus_gpa": 30.74, "electronic_dielectric_constant": 3.731, "hse06_gap_between_levels_at_gamma_ev": 5.547, "failures": [], "structure_from_the_learned_potential": {"cubic_cell_side_angstrom": 11.565, "positions_angstrom": {"Hf": [[0.947, 7.046, 1.519], [4.049, 9.366, 1.885], [1.552, 9.435, 10.78]], "La": [[6.433, 8.161, 4.7], [0.653, 7.139, 5.305], [9.651, 5.243, 11.335], [8.866, 7.674, 7.616], [3.418, 1.47, 0.869], [1.767, 3.982, 6.596], [0.602, 6.76, 8.981], [3.837, 5.679, 3.588], [0.429, 10.489, 2.746], [6.125, 3.421, 2.339], [7.234, 11.242, 2.181], [6.762, 2.595, 10.297], [0.818, 3.454, 2.975], [6.724, 7.246, 1.146], [7.628, 1.745, 5.219], [3.919, 7.775, 7.562], [5.794, 9.835, 10.559], [3.674, 1.468, 4.499], [6.417, 4.935, 6.513], [4.026, 5.304, 11.26], [9.671, 9.006, 11.01], [11.56, 1.085, 11.34], [6.416, 10.603, 7.108], [0.184, 10.339, 7.234], [9.454, 6.469, 3.207], [10.069, 2.872, 8.35]], "O": [[7.784, 10.78, 4.858], [8.832, 10.005, 8.51], [3.066, 10.668, 3.601], [0.139, 7.995, 3.1], [1.495, 2.404, 4.908], [10.528, 4.615, 4.399], [3.878, 3.071, 6.576], [4.933, 6.45, 5.644], [11.201, 8.077, 7.144], [5.191, 5.463, 1.721], [7.184, 6.575, 3.297], [2.08, 9.13, 1.272], [7.635, 9.927, 0.292], [2.203, 11.398, 7.571], [9.844, 0.674, 9.683], [6.598, 8.395, 7.105], [7.581, 5.781, 8.409], [0.104, 9.685, 9.466], [7.04, 7.82, 10.071], [11.475, 4.458, 10.071], [6.236, 3.573, 4.673], [1.297, 0.987, 1.831], [4.515, 9.615, 5.669], [2.515, 8.229, 9.51], [3.528, 8.17, 3.668], [9.906, 7.051, 9.64], [8.689, 1.908, 3.207], [4.645, 8.209, 0.384], [5.383, 1.039, 6.353], [11.465, 10.47, 0.443], [10.446, 2.52, 1.233], [0.443, 7.677, 11.287], [4.112, 1.352, 8.725], [5.95, 9.193, 2.659], [6.071, 2.996, 8.018], [2.57, 5.974, 1.507], [0.912, 2.609, 8.65], [1.878, 9.191, 5.546], [10.954, 4.916, 6.992], [4.917, 3.065, 0.096], [8.742, 5.954, 5.785], [5.058, 6.289, 9.038], [8.474, 4.199, 1.792], [2.392, 4.758, 9.407], [7.113, 0.187, 9.428], [7.764, 1.856, 0.861], [2.078, 6.455, 7.018], [3.419, 3.05, 2.773], [4.463, 10.332, 8.556], [8.796, 3.464, 10.011], [4.715, 10.979, 0.882], [10.6, 10.595, 5.14], [9.067, 7.241, 0.975], [6.64, 5.357, 10.889], [8.965, 8.471, 4.819], [1.778, 2.818, 11.187], [8.92, 3.43, 6.294], [9.449, 10.289, 2.847], [5.658, 1.192, 3.165], [2.596, 11.266, 10.263], [8.592, 0.848, 7.405], [11.276, 5.51, 1.692], [1.754, 5.204, 4.417]], "Si": [[4.839, 2.125, 7.458], [6.605, 6.33, 9.571], [9.238, 10.036, 4.45], [1.319, 3.644, 9.861], [9.798, 4.722, 5.835], [8.641, 0.028, 8.82], [3.27, 11.462, 8.749], [8.929, 2.621, 1.765], [3.234, 9.446, 4.697]]}}, "structure_relaxed_by_dft": {"cubic_cell_side_angstrom": 11.525, "positions_angstrom": {"Hf": [[0.947, 7.056, 1.52], [4.031, 9.306, 1.858], [1.553, 9.398, 10.743]], "La": [[6.4, 8.111, 4.683], [0.654, 7.146, 5.278], [9.634, 5.24, 11.306], [8.818, 7.636, 7.625], [3.493, 1.447, 0.956], [1.765, 3.993, 6.588], [0.6, 6.737, 8.942], [3.819, 5.631, 3.572], [0.417, 10.482, 2.768], [6.147, 3.449, 2.327], [7.153, 11.222, 2.115], [6.748, 2.579, 10.256], [0.854, 3.5, 2.91], [6.699, 7.204, 1.127], [7.704, 1.728, 5.273], [3.925, 7.731, 7.542], [5.76, 9.75, 10.488], [3.644, 1.521, 4.468], [6.398, 4.895, 6.477], [3.981, 5.259, 11.22], [9.65, 9.002, 10.988], [0.079, 1.077, 11.286], [6.361, 10.561, 7.086], [0.142, 10.333, 7.208], [9.418, 6.444, 3.208], [10.052, 2.873, 8.373]], "O": [[7.71, 10.753, 4.835], [8.811, 9.957, 8.493], [3.074, 10.656, 3.569], [0.108, 8.0, 3.089], [1.506, 2.412, 4.897], [10.536, 4.638, 4.411], [3.885, 3.099, 6.556], [4.904, 6.396, 5.631], [11.136, 8.052, 7.117], [5.166, 5.442, 1.691], [7.131, 6.493, 3.299], [2.063, 9.076, 1.266], [7.589, 9.9, 0.265], [2.159, 11.4, 7.553], [9.807, 0.653, 9.718], [6.547, 8.35, 7.099], [7.582, 5.693, 8.378], [0.11, 9.676, 9.431], [7.022, 7.753, 10.013], [11.459, 4.471, 10.049], [6.222, 3.452, 4.677], [1.343, 0.993, 1.865], [4.49, 9.568, 5.651], [2.523, 8.185, 9.493], [3.469, 8.135, 3.654], [9.863, 7.031, 9.622], [8.597, 1.865, 3.187], [4.606, 8.118, 0.378], [5.358, 1.02, 6.301], [11.441, 10.438, 0.459], [10.447, 2.458, 1.255], [0.425, 7.647, 11.243], [4.107, 1.361, 8.692], [5.918, 9.141, 2.644], [6.112, 2.954, 7.952], [2.531, 5.929, 1.49], [0.895, 2.537, 8.713], [1.828, 9.226, 5.505], [10.942, 4.925, 7.019], [4.919, 3.05, 0.09], [8.719, 5.946, 5.779], [5.05, 6.199, 8.982], [8.489, 4.166, 1.791], [2.395, 4.729, 9.31], [7.069, 0.182, 9.368], [7.752, 1.834, 0.826], [2.079, 6.452, 6.991], [3.374, 3.192, 2.818], [4.414, 10.299, 8.521], [8.791, 3.444, 10.032], [4.701, 10.872, 0.794], [10.519, 10.611, 5.103], [9.031, 7.232, 0.99], [6.635, 5.302, 10.869], [8.914, 8.447, 4.779], [1.822, 2.894, 11.223], [8.942, 3.417, 6.293], [9.375, 10.273, 2.801], [5.385, 1.225, 2.813], [2.567, 11.245, 10.245], [8.647, 0.852, 7.399], [11.236, 5.506, 1.707], [1.748, 5.221, 4.426]], "Si": [[4.838, 2.117, 7.416], [6.594, 6.249, 9.533], [9.17, 10.019, 4.404], [1.339, 3.636, 9.856], [9.799, 4.729, 5.846], [8.622, 0.021, 8.815], [3.234, 11.447, 8.727], [8.918, 2.576, 1.748], [3.205, 9.434, 4.671]]}}, "run_times": ["melt and quench on the learned potential PET-MAD-S 1.6 (with VASP's single points, to correct its pressure), 6 runs (101 to 104 atoms): 8,299 to 14,645 s each on 4 vCPUs (AMD EPYC).", "r²SCAN+rVV10 relaxation in VASP, 6 runs (101 to 104 atoms): 534 to 1,009 s each on 16 vCPUs (AMD EPYC, Intel Xeon).", "r²SCAN response to a field in VASP, 4 runs (101 to 104 atoms): 2,601 to 4,537 s each on 16 vCPUs (AMD EPYC, Intel Xeon).", "r²SCAN+rVV10 force constants in VASP, 4 runs (101 to 104 atoms): 796 to 1,649 s each on 16 vCPUs (AMD EPYC, Intel Xeon).", "r²SCAN+rVV10 elastic constants in VASP, 6 runs (101 to 104 atoms): 1,631 to 5,226 s each on 16 vCPUs (AMD EPYC, Intel Xeon).", "HSE06 levels in VASP, 4 runs (101 to 104 atoms): 512 to 607 s each on 16 vCPUs (AMD EPYC).", "r²SCAN optical spectrum in VASP, 4 runs (101 to 104 atoms): 1,345 to 1,771 s each on 16 vCPUs (AMD EPYC)."]}